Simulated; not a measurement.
{"what": "The least recoil energy that knocks GeHO₂ off a surface, as in sputtering and in the ion step of plasma atomic layer etching", "surface": "Si₀.₅Ge₀.₅(100)-(2×1), with one H on each dimer atom, then modified (added O: 24 in the cell, or 19.6 per nm²)", "kick": "It's given to the group GeHO₂, led by its Ge, with ligands that it shared with its neighbours, along the outward normal. All its atoms get the same velocity, whereas a real collision usually hits one. Of a recoil of the Ge alone, only 69% would be the motion of the group as a whole, so its threshold could be quite different.", "series": "Other records change the material, its ending, the modifier, its coverage, the kicked atoms or the angle.", "method": "Born–Oppenheimer molecular dynamics in plane-wave PAW DFT, with r²SCAN in VASP, a cutoff of 400 eV and no dipole correction. It has a shifted 2×2 mesh, Gaussian smearing of 0.08 eV, whose free energy it follows, and the PAW files Ge, H, O and Si.", "search": "The kicked atoms are given one common velocity, and the rest start still, at 0 K. Velocity Verlet moves them on VASP's forces, with no thermostat and a time step that keeps each move under about 0.1 Å. As bonds stretch, the electrons are solved again from spin-polarised starts, and a lower state is taken. A trial near the threshold then goes back to about where that state became the lower. The energy that it still gains is added to the outward motion of the kicked atoms and their ligands. A trial ends once the leading atom has turned back, or has come clear, with whatever it carries, by 2.5 Å more than the covalent radii's sum and at least 4 Å, or by 0.8 Å less once it's over the whole slab and pulled by under 0.2 eV/Å. One that does neither in 1.6 ps or 700 steps, or that nears the slab's next image, counts as not leaving. One that is clear counts as leaving if it has energy to spare. That is its kinetic energy along the normal, less the binding that remains and the numerical drift of the total energy, of which a hot molecule, or one with atoms that weren't kicked, is charged only its rise's share. The binding comes from the slab and the fragment calculated apart, each neutral and as it stands. Kicks are tried until one that takes it off and one that doesn't lie within 6%. That assumes that a stronger kick never does less, which can fail where the atom runs into others or can take them with it.", "limits": "This is one site and one direction, and counts only the first flight. What leaves is taken to be neutral, and the electrons stay in their lowest state that was found. Their total spin is free to change, which a real flight may be too quick for, and would then cost more. There are no vibrations, which would spread the threshold, and no spin–orbit coupling, which would lower it for a heavy open-shell atom. It isn't the ion energy at which sputtering begins, since an ion passes on only part of its energy, and that has to be turned outwards.", "check_against_measurements": "Three thresholds in r²SCAN were checked against electron-beam damage. A threshold's largest part is the energy to free an atom, which was checked by 24 elements' cohesive energies, without zero-point or spin–orbit terms. In r²SCAN those are a mean of 0.36 eV (6%) off, and the differences between elements 0.51 eV (25%), of which 94% have the right sign. The three thresholds meet the marks that were set beforehand, and those differences miss theirs, of 20%. Neither check has a surface of this sort, so it's unchecked.", "slab": "Ge₂₈H₂₄O₂₄Si₂₈, over 122 Å². The slab was cut from the bulk crystal, with 7 atomic layers and an H-capped back. The lowest 2 layers and their H are held. Of the surface before its modification: The alloy is one random arrangement, with each layer half Ge and every dimer Si–Ge, whereas Ge gathers at a real face. The modified layer is the lowest, in r²SCAN+rVV10 in our DFT code, of those that learned potentials proposed after 10,544 trial structures. A plasma leaves a layer that is less ordered, and often thicker. Its lattice is r²SCAN+rVV10's, from our DFT code. Its free atoms were relaxed in r²SCAN in VASP, to a largest force of 0.03 eV/Å.", "threshold_in_r²SCAN": {"no_threshold": "The search was stopped unfinished, for want of computing time. A kick of 30.84 eV took the Ge off, as GeHO₂. One of 24.67 eV didn't."}, "the_kicked_atoms": {"about": "In r²SCAN, before the kick. Bonds are judged by distance, up to 1.25 times the covalent radii's sum, but none is counted between a compound's cations, and only one for an H on a non-metal. Bader's charges scatter by about 0.1 e between like atoms, and divide a bond between the host's own atoms unreliably.", "kicked_mass_Da": 105.6, "depth_of_the_Ge_under_the_highest_atom_Å": 1.85, "bonds_to_the_rest_Å": {"Ge–O": [1.79], "O–Si": [1.6, 1.65]}, "bonds_within_the_group_Å": {"Ge–H": [1.51], "Ge–O": [1.76, 1.77]}, "Bader_charges_e": {"the_kicked_Ge": 2.1, "the_whole_group": -0.99, "mean_of_the_atoms_that_hold_it": {"O": -1.42, "Si": 3.08}}, "the_slab's_gap_on_these_k_points_eV": 1.46}, "frozen_removal_energy": {"about": "The energy to take the kicked atoms far away with every atom frozen, theirs and the slab's, as single points on the r²SCAN structure. The slab and the free atoms are each neutral, and each the lowest that a few starting spins led to. The other methods start from r²SCAN's electronic states, and only rVV10 has long-range dispersion. Nothing relaxes, so it's more than a desorption energy.", "eV": {"r²SCAN": 13.88, "r²SCAN+rVV10": 14.15, "PBEsol": 13.25, "RPBE": 11.72, "HSE06": 14.18}, "the_methods": "agree that it costs energy", "spread_eV": 2.46, "spread_%_of_r²SCAN's": 17.7, "moments_in_r²SCAN_μB": {"free GeHO₂": 1, "the slab that is left": 1.0}}, "trials_in_r²SCAN": [{"kick_eV": 19.74, "outcome": "the Ge turned back", "after_fs": 282, "steps_calculated": 249, "highest_rise_of_the_group's_centre_Å": 4.98, "gained_by_changes_of_spin_state_eV": 0.03, "drift_of_the_total_energy_%_of_the_kick": 3.0}, {"kick_eV": 24.67, "outcome": "the Ge turned back", "after_fs": 282, "steps_calculated": 300, "highest_rise_of_the_group's_centre_Å": 5.44, "gained_by_changes_of_spin_state_eV": 0.01, "drift_of_the_total_energy_%_of_the_kick": 1.9}, {"kick_eV": 30.84, "outcome": "GeHO₂ leaves", "after_fs": 135, "steps_calculated": 137, "highest_rise_of_the_group's_centre_Å": 6.92, "kinetic_energy_along_the_normal_eV": 10.14, "binding_that_remains_eV": 0.83, "spare_eV": 9.08, "gained_by_changes_of_spin_state_eV": 0.03, "drift_of_the_total_energy_%_of_the_kick": 1.3}], "the_slowest_flight_that_left": {"about": "In r²SCAN, after the kick of 30.84 eV. The rise, the kinetic energy and the pull are along the normal, for the centre of mass of the kicked atoms with any ligands that hung on them, less any that have broken away. Their moment is that within the PAW spheres, which hold only part of it.", "columns": ["fs", "rise_Å", "kinetic_energy_eV", "the_cell's_potential_energy_eV", "pull_back_eV_per_Å", "moment_μB"], "rows": [[7.27, 0.54, 28.31, 2.36, 7.21, 0.0], [14.86, 1.06, 24.26, 5.63, 7.69, 0.0], [22.8, 1.57, 20.63, 8.48, 6.41, 0.0], [31.08, 2.06, 17.87, 10.26, 4.83, 0.0], [39.71, 2.54, 15.93, 11.33, 3.42, 0.0], [49.2, 3.04, 14.43, 12.71, 2.8, 0.0], [58.88, 3.52, 13.06, 13.49, 2.76, 0.0], [69.23, 4.02, 11.82, 14.11, 2.18, 0.0], [80.28, 4.52, 10.97, 13.21, 1.2, 0.0], [92.17, 5.05, 10.64, 12.63, 0.35, 0.31], [103.11, 5.53, 10.5, 12.89, 0.27, 0.4], [114.26, 6.01, 10.37, 12.44, 0.34, 0.44], [126.5, 6.54, 10.21, 13.08, 0.28, 0.39]], "hardest_pull_eV_per_Å": 7.91, "at_a_rise_of_Å": 0.89, "as_GeHO₂_comes_clear": {"angle_from_the_normal_deg": 17, "kinetic_energy_of_its_sideways_motion_eV": 0.91, "kinetic_energy_of_its_rotation_and_vibration_eV": 3.03, "kinetic_energy_of_the_slab_eV": 3.42, "largest_move_of_an_atom_of_the_slab_Å": 1.46}}, "tests_of_the_method": {"The frozen removal energy in r²SCAN on a Γ-centred 3×3 mesh": {"eV": 13.88, "difference_eV": 0.0, "difference_%": 0.0}}, "structure": {"about": "In Å, with atoms counted from 0.", "cell": [[11.067, 0.0, 0.0], [0.0, 11.067, 0.0], [0.0, 0.0, 27.0]], "symbols": ["Si", "Si", "Ge", "Si", "Ge", "Si", "Ge", "Ge", "Ge", "Si", "Ge", "Si", "Si", "Si", "Ge", "Ge", "H", "H", "H", "H", "H", "H", "H", "H", "H", "H", "H", "H", "H", "H", "H", "H", "Si", "Ge", "Ge", "Si", "Si", "Si", "Si", "Ge", "Ge", "Ge", "Ge", "Ge", "Ge", "Si", "Ge", "Si", "Ge", "H", "H", "H", "O", "H", "O", "O", "O", "O", "H", "O", "O", "Si", "Si", "Si", "Si", "Si", "Si", "Ge", "H", "H", "O", "O", "O", "O", "O", "O", "O", "H", "O", "O", "Ge", "Si", "Ge", "Ge", "Si", "Ge", "Si", "Si", "Si", "Si", "Si", "Ge", "Ge", "O", "O", "O", "O", "O", "O", "O", "Ge", "Ge", "Ge", "O"], "positions": [[8.3, 5.533, 2.959], [0.0, 8.3, 2.959], [8.3, 0.0, 2.959], [0.0, 2.767, 2.959], [2.767, 5.533, 2.959], [5.533, 8.3, 2.959], [2.767, 0.0, 2.959], [5.533, 2.767, 2.959], [9.683, 4.15, 4.343], [1.383, 6.917, 4.343], [9.683, 9.683, 4.343], [1.383, 1.383, 4.343], [4.15, 4.15, 4.343], [6.917, 6.917, 4.343], [4.15, 9.683, 4.343], [6.917, 1.383, 4.343], [7.483, 4.721, 2.046], [9.133, 6.326, 2.044], [0.831, 9.102, 2.049], [10.237, 7.505, 2.044], [7.467, 10.225, 2.018], [9.121, 0.841, 2.006], [10.257, 1.954, 2.036], [0.807, 3.582, 2.037], [3.584, 6.371, 2.0], [1.93, 4.685, 2.029], [6.342, 9.119, 2.042], [4.724, 7.488, 2.036], [1.928, 10.234, 2.017], [3.598, 0.842, 2.015], [6.372, 3.599, 2.017], [4.704, 1.916, 2.021], [0.074, 5.563, 5.686], [2.729, 8.3, 5.792], [11.039, 0.018, 5.704], [2.812, 2.725, 5.719], [5.58, 11.035, 5.711], [1.557, 4.265, 6.998], [1.26, 9.669, 7.091], [4.17, 1.208, 7.137], [6.95, 9.687, 7.139], [2.685, 5.567, 8.699], [11.141, 8.279, 8.64], [8.358, 11.056, 8.655], [1.329, 6.886, 10.314], [9.993, 9.908, 10.017], [8.854, 9.364, 12.041], [10.773, 7.373, 13.666], [2.528, 8.771, 13.241], [9.633, 2.164, 12.265], [3.384, 8.878, 14.485], [7.344, 6.069, 13.932], [0.044, 10.871, 10.774], [-0.26, 11.782, 13.13], [1.921, 12.317, 9.108], [5.267, 9.202, 9.868], [1.332, 7.482, 13.437], [0.66, 3.237, 10.048], [10.538, 7.108, 15.092], [3.57, 8.548, 11.804], [10.046, 8.756, 13.242], [2.571, 11.008, 8.399], [4.002, 9.691, 10.741], [1.977, 2.303, 10.338], [6.763, 5.099, 13.0], [5.366, 0.826, 12.392], [0.759, 11.366, 12.167], [4.091, 3.818, 12.513], [8.139, 10.464, 12.815], [2.753, 3.997, 13.244], [2.866, 9.95, 9.617], [7.671, 3.761, 12.876], [4.691, 2.182, 12.915], [4.315, 11.099, 11.437], [6.728, 1.022, 11.546], [1.7, 12.643, 11.76], [5.623, -0.17, 13.659], [5.983, 0.209, 14.466], [1.681, 10.267, 12.877], [5.235, 4.822, 13.453], [5.484, 5.566, 5.766], [8.271, 8.317, 5.678], [8.236, 2.79, 5.811], [4.145, 6.978, 7.324], [6.671, 4.047, 7.166], [9.779, 7.073, 6.994], [9.546, 1.243, 7.065], [5.712, 8.307, 8.582], [8.868, 5.645, 8.554], [0.092, 3.413, 8.523], [7.406, 6.902, 10.728], [10.422, 5.339, 11.221], [8.846, 3.292, 11.563], [6.753, 7.279, 9.303], [9.958, 4.474, 8.736], [-0.568, 2.009, 8.145], [10.134, 6.136, 12.819], [8.847, 6.287, 10.125], [7.457, 4.919, 8.32], [7.625, 8.08, 11.769], [5.451, 2.647, 8.664], [3.817, 3.813, 10.069], [7.35, 1.817, 10.033], [6.64, 5.713, 11.466]], "held_atoms": [0, 1, 2, 3, 4, 5, 6, 7, 8, 9, 10, 11, 12, 13, 14, 15, 16, 17, 18, 19, 20, 21, 22, 23, 24, 25, 26, 27, 28, 29, 30, 31], "kicked_atoms": [48, 50, 78, 56], "direction_of_the_kick": [0, 0, 1], "moves_of_over_0.2_Å_by_the_end_of_the_trial_at_30.84_eV": {"Ge 40": [-0.12, 0.01, 0.3], "Ge 43": [0.15, -0.07, 0.18], "Ge 44": [0.25, 0.18, 0.17], "Si 45": [0.22, -0.18, 0.17], "Ge 46": [0.18, -0.16, 0.32], "Si 47": [0.18, -0.03, 0.84], "Ge 48": [-1.65, 0.54, 6.97], "H 49": [-0.03, -0.08, 0.24], "H 50": [-3.9, 0.83, 6.3], "O 52": [0.37, -0.23, 0.01], "H 53": [0.5, -0.78, 0.15], "O 54": [-0.12, -0.11, 0.14], "O 55": [-0.42, -0.72, 0.61], "O 56": [-0.59, 1.03, 5.31], "O 57": [0.03, -0.1, 0.29], "H 58": [0.72, -0.08, 0.83], "O 59": [-0.88, 1.03, 0.21], "O 60": [-0.18, -0.41, 0.77], "Si 63": [0.07, -0.11, 0.16], "Si 66": [0.5, -0.46, 0.08], "H 68": [0.15, -0.14, 0.28], "O 70": [0.4, -0.01, -0.43], "O 73": [0.32, 0.06, -0.33], "O 75": [0.45, -0.29, 0.16], "H 77": [-1.06, -0.83, -0.55], "O 78": [0.51, -1.06, 8.38], "Si 87": [-0.18, -0.08, 0.43], "Si 88": [0.16, 0.0, 0.19], "Si 89": [0.06, -0.01, 0.24], "Si 90": [0.15, -0.01, 0.18], "Ge 91": [0.29, 0.16, 0.61], "O 93": [0.13, 0.22, 0.28], "O 94": [0.16, 0.05, 0.34], "O 96": [0.74, 0.05, 0.67], "O 98": [0.21, -0.06, 0.05], "O 99": [0.35, -0.24, 0.35]}}, "run_times": ["r²SCAN relaxation in VASP (104 atoms): 1,982 s on 32 vCPUs (AMD EPYC).", "single point in VASP (r²SCAN), 5 runs (100 to 104 atoms): 158 to 1,593 s each on 32 vCPUs (AMD EPYC, Intel Xeon).", "single points of a free atom or molecule in VASP, in several spin states (r²SCAN), 2 runs (4 atoms): 88 to 121 s each on 16 vCPUs (AMD EPYC).", "a leg of a r²SCAN trajectory in VASP, 23 runs (104 atoms): 3,503 to 9,039 s each on 32 vCPUs (AMD EPYC, Intel Xeon).", "single points in VASP (r²SCAN, r²SCAN+rVV10, PBEsol, RPBE), 2 runs (100 to 104 atoms): 266 to 552 s each on 32 vCPUs (Intel Xeon).", "single points of a free atom or molecule in VASP, in several spin states (r²SCAN, r²SCAN+rVV10, PBEsol, RPBE) (4 atoms): 155 s on 16 vCPUs (AMD EPYC).", "r²SCAN single point in VASP, with Bader's charges by critic2 (104 atoms): 145 s on 32 vCPUs (AMD EPYC).", "single points in VASP (r²SCAN, HSE06), 2 runs (100 to 104 atoms): 1,777 to 3,671 s each on 32 vCPUs (AMD EPYC).", "single points of a free atom or molecule in VASP, in several spin states (r²SCAN, HSE06) (4 atoms): 246 s on 16 vCPUs (AMD EPYC)."]}